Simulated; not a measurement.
{"material": "amorphous SiO₂/largely crystalline HfO₂ with an oxide layer of 50% Cs and 50% Gd", "family": "dipole layers between amorphous silica and largely crystalline hafnia", "design": {"dopant": "Gd", "codopant": "Cs", "share": 50}, "added_cations_1e14_per_cm2": {"Cs": 3.63, "Gd": 3.63}, "method": "Learned potentials made this structure. NEP89 quenched the two films, and PET-MAD relaxed them, and then, with every mass set to 25 u, melted the middle of the stack at 5000 K, held it at 3200 K for 4.5 ps, cooled it to 1400 K in 9 ps and then to 100 K, and relaxed it. r²SCAN in VASP at 420 eV (PAW, Γ point, dipole correction) then relaxed it for up to 12 steps, towards 0.12 eV/Å. Atoms tagged 0 stayed where the potentials put them, and those tagged 2 moved as one body. A threshold shift is the vacuum step of a blank, which is the same stack with a layer of HfO₂, less this stack's. The learned potential is poor for open 4f shells, so it melted Y in place of Gd, and only the DFT relaxation tells the two apart. There Gd is trivalent, with its 4f electrons held in the core, so their levels are left out of the gap. Our DFT code has no PAW file of Eu, Gd or Yb with 4f in the core, so VASP calculated these cells. The undoped ones are our DFT code's.", "check_against_measurements": "This method missed its check: for six elements, differences between mean shifts were 0.32 V off, where 0.25 was allowed and predicting no change gives 0.44. That supports a large change's direction, and not its size. The other quantities are unchecked. No measured shift was compared for Cs. Measured with Gd alone, in other stacks: about −0.35 V from a cap of unknown dose, though +0.11 V without the gate's silicon overlayer (Caraveo-Frescas et al., Applied Physics Letters, 2012).", "limits": "There is no silicon channel, gate metal or fixed charge, and the layer was put at the interface by hand. The potentials have no explicit long-range electrostatics. PET-MAD's energies favour large dipoles more than r²SCAN's do, so it probably exaggerates differences between layers. The slab's free faces can set its gap. The melt's height is fixed by an assumed volume for each oxide, which the added thickness mostly repeats.", "note": "This is one small glass. Its step scatters from glass to glass by 0.6 to 1.2 V, depending on the layer, so only the mean of many is a prediction. A state's shares are of its weight inside VASP's PAW spheres, and another division would give other shares.", "zero_of_the_shifts": "The blank only adds HfO₂ to HfO₂, which should shift nothing, yet its vacuum step lies 0.26 ± 0.05 V from that of the stack with no layer, for an unknown cause. So the zero of these shifts is unsure by about that much, and those from the blank were mostly more negative than the measured ones.", "threshold_shift_of_all_cells_V": {"mean": -1.103, "standard_error": 0.09, "cells": 126, "mean_from_the_stack_with_no_layer": -0.842}, "r2SCAN": {"vacuum_step_hafnia_less_silica_eV": 0.562, "slab_gap_eV": 3.697, "highest_filled_state_shares": {"Si": 0.0, "O": 0.93, "Hf": 0.07, "Gd": 0.0, "Cs": 0.0}, "lowest_empty_state_shares": {"Si": 0.42, "O": 0.55, "Hf": 0.0, "Gd": 0.01, "Cs": 0.02}, "threshold_shift_V": -2.394, "largest_force_left_eV_per_angstrom": 0.563, "dopants": {"Cs": {"effective_coordination_number": 6.87, "oxygen_bond_angstrom": 3.169, "share_of_its_oxygens_on_Si": 0.78, "share_of_its_oxygens_on_Hf": 0.22}, "Gd": {"effective_coordination_number": 5.28, "oxygen_bond_angstrom": 2.282, "share_of_its_oxygens_on_Si": 0.48, "share_of_its_oxygens_on_Hf": 0.62}}, "Si_O_Si_bridges": 43, "oxygens_on_one_Si": 10, "O_O_bonds": 0}, "structure_from_the_learned_potentials": {"cell_angstrom": [10.5, 10.5, 30.0], "elements": "Si O O O O Si O Si O O O O O O O O Si O O O O Si Si O Si Si Si Si O O O O O O O O O Si O O O Si Si O O O Si O Si Si Si Si O O Si O O O O O O O Si Si O O Si Si O Si O O Hf O O O Hf O O Hf O Hf Hf Hf O O O Hf Hf Hf O O O O O O O O O O O Hf O Hf Hf O O O Hf Hf O Hf O Hf O O O O O Hf Hf O O O O O Hf O O O O Hf Hf O Hf O O O O O O O Hf Hf O Gd Gd O O Cs O O Gd Cs Cs O O Cs O Gd", "tags": "1111100110011010000000000111011101111111110010011001101101101011000000012121111111212112121212121221222211211111112122222122211122122111222212221111111111111111", "positions_angstrom": [[1.781, 9.55, 11.357], [3.952, 1.755, 12.306], [0.192, 9.569, 14.74], [2.122, 7.96, 10.996], [4.192, 10.406, 10.549], [8.188, 0.898, 6.851], [1.486, 5.811, 5.203], [4.955, 0.524, 11.908], [10.11, 7.226, 11.147], [5.612, 6.841, 7.199], [10.018, 4.666, 8.462], [9.05, 4.133, 10.515], [1.772, 3.383, 16.653], [2.063, 1.444, 7.822], [8.648, 9.222, 10.423], [3.98, 1.221, 5.874], [5.26, 0.381, 6.445], [0.76, 6.857, 7.518], [5.217, 0.581, 8.045], [10.128, 4.132, 5.955], [8.543, 2.496, 7.178], [6.962, 6.324, 7.998], [1.515, 7.2, 6.112], [6.756, 0.891, 6.039], [4.861, 9.972, 9.153], [1.122, 6.694, 11.077], [9.903, 2.749, 10.69], [9.22, 8.927, 14.609], [9.312, 0.175, 5.877], [2.95, 3.913, 13.01], [6.737, 3.582, 11.303], [1.356, 5.753, 12.374], [3.102, 7.544, 6.325], [0.244, 9.658, 11.836], [5.424, 10.22, 13.189], [2.658, 9.874, 12.648], [6.224, 9.287, 9.676], [1.084, 2.823, 15.343], [1.735, 10.406, 9.948], [0.01, 1.836, 9.418], [6.748, 5.442, 9.382], [7.306, 2.151, 11.909], [1.259, 4.335, 5.916], [4.125, 8.691, 8.46], [1.51, 5.722, 9.812], [7.865, 5.227, 7.132], [2.407, 1.551, 6.192], [8.707, 8.72, 13.05], [3.592, 2.542, 13.674], [0.943, 5.465, 8.339], [9.067, 4.085, 7.211], [7.725, 9.157, 9.143], [8.169, 9.999, 15.424], [0.387, 9.993, 7.742], [9.496, 8.665, 11.653], [10.267, 1.936, 15.508], [1.448, 0.438, 5.496], [8.834, 1.789, 11.417], [3.294, 2.421, 20.848], [7.754, 7.709, 8.43], [0.71, 3.203, 11.612], [8.077, 10.421, 8.197], [7.592, 4.903, 10.795], [1.352, 4.177, 12.753], [0.643, 8.482, 5.559], [5.111, 9.277, 6.12], [0.287, 9.986, 6.118], [4.492, 8.036, 7.003], [2.027, 2.975, 5.458], [0.948, 0.635, 8.743], [1.867, 4.512, 7.419], [0.688, 3.999, 14.225], [8.362, 9.661, 23.259], [0.542, 2.482, 20.38], [4.481, 9.654, 24.745], [3.418, 5.135, 18.322], [0.992, 9.551, 18.292], [8.521, 2.619, 21.095], [8.96, 7.51, 15.333], [2.211, 6.303, 19.39], [3.478, 0.497, 18.727], [4.57, 7.909, 20.756], [0.527, 0.9, 24.356], [9.346, 0.763, 16.812], [7.246, 0.912, 22.976], [5.849, 6.53, 20.153], [6.161, 1.311, 19.754], [5.778, 0.907, 24.37], [7.208, 9.97, 19.576], [3.119, 6.145, 23.265], [3.288, 9.625, 21.18], [1.672, 9.647, 24.783], [9.092, 6.133, 21.048], [4.481, 6.149, 24.747], [5.766, 9.512, 20.784], [1.673, 6.144, 24.784], [4.35, 10.316, 15.764], [6.926, 6.161, 24.797], [1.676, 2.646, 24.783], [1.029, 4.762, 19.606], [4.531, 4.405, 22.782], [0.529, 7.898, 24.36], [4.527, 0.902, 22.784], [0.528, 4.397, 24.359], [4.191, 9.571, 17.57], [8.702, 0.858, 18.983], [4.484, 2.657, 24.738], [6.117, 6.603, 16.96], [7.403, 2.646, 18.743], [9.658, 7.998, 20.556], [5.927, 3.821, 18.336], [4.348, 0.798, 20.642], [3.078, 6.44, 21.114], [9.781, 4.245, 20.538], [9.774, 0.912, 22.772], [0.646, 7.56, 19.159], [9.778, 7.906, 22.776], [4.531, 7.897, 22.787], [9.731, 9.661, 24.73], [5.778, 4.407, 24.372], [8.364, 6.161, 23.265], [8.208, 8.167, 19.208], [7.249, 7.909, 22.979], [6.927, 2.658, 24.792], [6.924, 9.658, 24.789], [0.693, 0.998, 17.921], [5.366, 5.657, 18.484], [8.546, 9.729, 21.179], [2.0, 0.897, 22.968], [9.732, 6.155, 24.738], [8.777, 4.057, 18.864], [8.362, 2.662, 23.261], [3.117, 9.648, 23.266], [0.439, 9.796, 20.272], [9.896, 0.969, 20.7], [9.77, 9.353, 17.421], [9.776, 4.409, 22.776], [2.005, 7.896, 22.975], [7.249, 4.414, 22.981], [2.001, 4.397, 22.97], [3.743, 7.862, 18.832], [9.734, 2.657, 24.732], [5.78, 7.904, 24.374], [3.117, 2.649, 23.261], [7.266, 2.06, 13.488], [7.779, 8.015, 17.037], [2.085, 2.801, 18.854], [6.252, 9.518, 17.821], [4.764, 2.666, 14.71], [3.339, 5.717, 15.462], [7.602, 1.833, 16.873], [2.219, 1.884, 14.451], [6.223, 0.906, 14.967], [4.076, 3.367, 9.689], [5.258, 7.503, 12.067], [7.6, 6.037, 11.858], [2.314, 9.044, 16.841], [8.005, 4.718, 14.681], [6.273, 1.14, 11.16], [2.266, 10.119, 14.754]]}, "structure_after_r2SCAN": {"cell_angstrom": [10.5, 10.5, 30.0], "elements": "Si O O O O Si O Si O O O O O O O O Si O O O O Si Si O Si Si Si Si O O O O O O O O O Si O O O Si Si O O O Si O Si Si Si Si O O Si O O O O O O O Si Si O O Si Si O Si O O Hf O O O Hf O O Hf O Hf Hf Hf O O O Hf Hf Hf O O O O O O O O O O O Hf O Hf Hf O O O Hf Hf O Hf O Hf O O O O O Hf Hf O O O O O Hf O O O O Hf Hf O Hf O O O O O O O Hf Hf O Gd Gd O O Cs O O Gd Cs Cs O O Cs O Gd", "tags": "1111100110011010000000000111011101111111110010011001101101101011000000012121111111212112121212121221222211211111112122222122211122122111222212221111111111111111", "positions_angstrom": [[1.678, 9.506, 11.381], [3.797, 1.798, 12.229], [-0.127, 8.89, 14.566], [2.036, 7.903, 11.095], [4.089, 10.421, 10.474], [8.188, 0.898, 6.851], [1.486, 5.811, 5.203], [4.789, 0.552, 11.837], [10.018, 7.234, 10.988], [5.612, 6.841, 7.199], [10.018, 4.666, 8.462], [8.848, 4.003, 10.304], [1.102, 3.233, 16.543], [2.063, 1.444, 7.822], [8.706, 9.31, 10.336], [3.98, 1.221, 5.874], [5.26, 0.381, 6.445], [0.76, 6.857, 7.518], [5.217, 0.581, 8.045], [10.128, 4.132, 5.955], [8.543, 2.496, 7.178], [6.962, 6.324, 7.998], [1.515, 7.2, 6.112], [6.756, 0.891, 6.039], [4.861, 9.972, 9.153], [1.006, 6.653, 11.075], [9.754, 2.678, 10.577], [8.807, 8.662, 14.446], [9.312, 0.175, 5.877], [2.688, 3.907, 13.009], [6.66, 3.629, 11.438], [1.025, 5.68, 12.372], [3.102, 7.544, 6.325], [0.153, 9.562, 11.94], [5.302, 10.209, 13.072], [2.559, 9.946, 12.62], [6.222, 9.305, 9.696], [0.774, 2.573, 15.161], [1.607, 10.362, 9.983], [-0.083, 1.785, 9.336], [6.672, 5.419, 9.352], [7.179, 2.118, 11.91], [1.259, 4.335, 5.916], [4.125, 8.691, 8.46], [1.5, 5.72, 9.819], [7.865, 5.227, 7.132], [2.407, 1.551, 6.192], [8.41, 8.643, 12.856], [3.404, 2.547, 13.615], [0.943, 5.465, 8.339], [9.067, 4.085, 7.211], [7.71, 9.166, 9.132], [7.902, 9.819, 15.293], [0.387, 9.993, 7.742], [9.385, 8.623, 11.588], [10.301, 1.285, 15.291], [1.448, 0.438, 5.496], [8.704, 1.758, 11.388], [2.728, 2.244, 20.625], [7.754, 7.709, 8.43], [0.574, 3.176, 11.439], [8.077, 10.421, 8.197], [7.513, 4.883, 10.76], [1.102, 4.085, 12.674], [0.643, 8.482, 5.559], [5.111, 9.277, 6.12], [0.287, 9.986, 6.118], [4.492, 8.036, 7.003], [2.027, 2.975, 5.458], [0.948, 0.635, 8.743], [1.867, 4.512, 7.419], [0.266, 3.683, 14.02], [7.717, 9.506, 22.993], [-0.051, 2.431, 20.361], [3.836, 9.499, 24.48], [2.814, 4.896, 18.178], [0.659, 9.448, 18.323], [7.878, 2.472, 20.782], [8.328, 7.259, 15.106], [1.644, 6.155, 19.169], [2.902, 0.24, 18.516], [3.966, 7.738, 20.506], [-0.118, 0.744, 24.09], [9.008, 0.57, 16.733], [6.602, 0.757, 22.71], [5.193, 6.365, 19.798], [5.572, 1.173, 19.474], [5.134, 0.752, 24.104], [6.63, 9.857, 19.339], [2.474, 5.99, 22.999], [2.676, 9.456, 20.91], [1.027, 9.492, 24.518], [8.459, 6.007, 20.792], [3.836, 5.993, 24.481], [5.141, 9.341, 20.456], [1.028, 5.989, 24.518], [3.831, 10.203, 15.534], [6.281, 6.005, 24.532], [1.031, 2.49, 24.517], [0.405, 4.68, 19.415], [3.886, 4.249, 22.516], [-0.116, 7.742, 24.095], [3.882, 0.747, 22.518], [-0.117, 4.242, 24.094], [3.67, 9.4, 17.296], [8.147, 0.68, 18.776], [3.839, 2.501, 24.473], [5.462, 6.554, 16.69], [6.926, 2.51, 18.56], [9.064, 7.87, 20.339], [5.527, 3.725, 17.992], [3.778, 0.619, 20.4], [2.475, 6.287, 20.885], [9.186, 4.126, 20.34], [9.129, 0.756, 22.506], [0.11, 7.458, 18.991], [9.134, 7.751, 22.511], [3.886, 7.742, 22.521], [9.086, 9.506, 24.464], [5.133, 4.252, 24.106], [7.719, 6.005, 22.999], [7.638, 8.054, 18.972], [6.604, 7.754, 22.713], [6.282, 2.503, 24.526], [6.279, 9.503, 24.523], [0.144, 0.9, 18.075], [4.733, 5.465, 18.141], [7.922, 9.593, 20.928], [1.355, 0.742, 22.702], [9.088, 6.0, 24.472], [8.314, 3.893, 18.602], [7.717, 2.506, 22.995], [2.472, 9.493, 23.001], [-0.144, 9.624, 20.217], [9.357, 0.848, 20.463], [9.485, 9.231, 17.312], [9.131, 4.254, 22.51], [1.36, 7.74, 22.709], [6.604, 4.259, 22.715], [1.356, 4.241, 22.704], [3.078, 7.732, 18.599], [9.09, 2.502, 24.466], [5.135, 7.749, 24.108], [2.472, 2.494, 22.996], [7.114, 1.883, 13.475], [7.183, 7.848, 16.857], [1.499, 2.754, 18.763], [5.756, 9.479, 17.508], [4.612, 2.644, 14.613], [0.704, 6.143, 15.7], [7.32, 1.738, 16.677], [2.077, 1.858, 14.388], [5.878, 0.78, 14.945], [4.111, 3.424, 9.67], [5.335, 7.37, 12.608], [7.649, 6.058, 11.766], [1.772, 9.005, 16.675], [7.222, 4.446, 14.84], [6.096, 1.22, 11.082], [1.657, 10.071, 14.611]]}, "run_times": ["melt and quench of 2 cells with the learned potential PET-MAD, 64 runs (160 atoms): 2,176 to 5,678 s each on 4 vCPUs (AMD EPYC, Intel Xeon).", "r²SCAN relaxation in VASP, 126 runs (160 atoms): 1,190 to 7,216 s each on 16 vCPUs (AMD EPYC, Intel Xeon).", "HSE06 single point in VASP, 4 runs (160 atoms): 1,273 to 1,780 s each on 16 vCPUs (AMD EPYC, Intel Xeon)."]}